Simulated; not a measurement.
{"material": "monolayer BiOI on Bi(01-12)", "family": "contacts to monolayer semiconductors", "design": {"channel": "BiOI", "contact": "Bi", "face": "(01-12)"}, "system": "monolayer BiOI on Bi(01-12)", "channel": "BiOI", "contact": "Bi", "contact_structure": "arsenic type", "contact_face": "(01-12)", "method": "One unstrained sheet on a slab of the contact, relaxed in r²SCAN+rVV10 by our DFT code, with 0.1 eV of Gaussian smearing, from a structure that the learned potential PET-MAD had chosen and relaxed. The Fermi level and the electrostatic potential are from r²SCAN+rVV10 single points in our DFT code. The work of separation is from r²SCAN+rVV10 single points on the whole and its two parts, in our DFT code. The free sheet's HSE06 band edges, from our DFT code, with spin–orbit shifts from HSE06 runs with and without the coupling in our DFT code, are placed by the electrostatic potential at the sheet's innermost atoms. The values are the cells' weighted mean. The check against measurements used spin–orbit shifts from r²SCAN+rVV10 in VASP, and wasn't repeated with the shifts that are used here.", "check_against_measurements": {"summary": "Against published spectra of 18 monolayers on clean conductors (such as those of Bruix et al.), hole barriers were 0.20 eV off (root mean square, and 0.64 at worst), and the change from one channel to another 0.13 eV off, while three monolayer transistors' electron barriers (Xing et al. and Liu et al.) were 0.16 to 0.63 eV under the calculated ones. The change from one contact to another is much less sure: in those spectra it was 0.23 eV off, no better than predicting no change (0.20), and in devices, mostly of thicker flakes that were calculated as one sheet, it was 0.34 eV off against 0.42, a gain that rests on one laboratory's series, with only 5 of 14 large calculated changes measured at half their size or more. One more measured contact gave no result, as its relaxation didn't settle. A later comparison, with one spectrum each of MoSSe, WSSe, PtTe₂, phosphorene, arsenene and PbI₂ (such as that of Sakano et al.), was worse: their hole barriers were 0.38 eV off (0.73 for phosphorene), and a change of channel 0.41 eV, against 0.73 for predicting none. Beyond those, only the dichalcogenides of Mo and W, PtSe₂, InSe and GaSe were compared. The other properties, the metallic compounds and most of the other contacts weren't.", "properties": {"electron barrier": {"bar": "missed, with an error of 0.23 eV in a change of contact in spectra, against 0.20 for predicting no change, though it met the bar in devices and, over all the spectra, for a change of channel", "least_change_taken_as_resolved": "0.45 eV"}, "hole barrier": {"bar": "missed, with an error of 0.23 eV in a change of contact in spectra, against 0.20 for predicting no change, though it met the bar in devices and, over all the spectra, for a change of channel", "least_change_taken_as_resolved": "0.45 eV"}}, "failed": {"a barrier's change between two contacts, against spectra": "an error in a change of 0.23 eV, against a bar of 0.40 and 0.20 for predicting no change, though it beat that against devices"}}, "limits": "This is an ideal, clean and static contact to an undoped sheet, unlike a metal that is evaporated straight onto one. The free sheet's edges are moved rigidly, which leaves out the contact's screening of the gap and the mixing of their states. Barriers read from transistors can be far lower. Only pure Fe, Co and Ni have spin, and no charge density wave is looked for, though a contact's free top layer can relax into one. The sheet can shift one thin slab's work function by up to about 0.3 eV.", "caution": "Some of these results are doubtful; see the notes after them.", "definitions": "The electron barrier is the sheet's conduction edge less the Fermi level, and the hole barrier the Fermi level less its valence edge. The spacing is between the two facing planes of atoms. The work of separation parts the two without letting either relax.", "free_sheet": {"structure": "matlockite type", "lattice_A": [3.984, 3.984], "ionisation_energy_eV": 6.767, "electron_affinity_eV": 4.824}, "values": {"electron_barrier_eV": -0.428, "hole_barrier_eV": 2.371, "work_function_of_slab_underside_eV": 4.186, "vacuum_level_change_on_adding_sheet_eV": 0.235, "rigid_work_of_separation_J_per_m2": 0.268, "spacing_between_outer_planes_A": 3.599}, "cells": [{"contact_thickness": "6 planes", "contact_strains": [0.0348, -0.0251], "area_A2": 174.64, "weight": 0.5, "values": {"electron_barrier_eV": -0.398, "hole_barrier_eV": 2.341, "work_function_of_slab_underside_eV": 4.284, "vacuum_level_change_on_adding_sheet_eV": 0.168, "rigid_work_of_separation_J_per_m2": 0.255, "spacing_between_outer_planes_A": 3.695}, "largest_force_eV_per_A": 0.009, "structure_from_learned_potential": {"cell_A": [[3.984, 7.969, 0.0], [-15.938, 11.953, 0.0], [0.0, 0.0, 30.169]], "symbols": ["Bi", "I", "Bi", "O", "O", "I", "Bi", "I", "Bi", "O", "O", "I", "Bi", "I", "Bi", "O", "O", "I", "Bi", "I", "Bi", "O", "O", "I", "Bi", "I", "Bi", "O", "O", "I", "Bi", "I", "Bi", "O", "O", "I", "Bi", "I", "Bi", "O", "O", "I", "Bi", "I", "Bi", "O", "O", "I", "Bi", "I", "Bi", "O", "O", "I", "Bi", "I", "Bi", "O", "O", "I", "Bi", "I", "Bi", "O", "O", "I", "Bi", "Bi", "Bi", "Bi", "Bi", "Bi", "Bi", "Bi", "Bi", "Bi", "Bi", "Bi", "Bi", "Bi", "Bi", "Bi", "Bi", "Bi", "Bi", "Bi", "Bi", "Bi", "Bi", "Bi", "Bi", "Bi", "Bi", "Bi", "Bi", "Bi", "Bi", "Bi", "Bi", "Bi", "Bi", "Bi", "Bi", "Bi", "Bi", "Bi", "Bi", "Bi", "Bi", "Bi", "Bi", "Bi", "Bi", "Bi"], "positions_A": [[-13.818, 13.658, 21.308], [-11.831, 15.649, 23.167], [-11.838, 15.652, 18.872], [-13.823, 15.647, 20.07], [-11.831, 13.656, 20.068], [-13.816, 13.653, 16.92], [-13.825, 17.647, 21.304], [-11.832, 19.634, 23.168], [-11.833, 19.641, 18.867], [-13.822, 19.64, 20.07], [-11.832, 17.646, 20.067], [-13.817, 17.647, 16.962], [-9.838, 9.679, 21.304], [-7.845, 11.665, 23.168], [-7.843, 11.659, 18.871], [-9.836, 11.664, 20.066], [-7.843, 9.671, 20.068], [-9.82, 9.674, 16.917], [-9.835, 13.66, 21.3], [-7.847, 15.65, 23.166], [-7.843, 15.655, 18.869], [-9.838, 15.651, 20.068], [-7.843, 13.66, 20.065], [-9.833, 13.662, 16.968], [-9.841, 17.642, 21.303], [-7.846, 19.634, 23.169], [-7.854, 19.634, 18.87], [-9.838, 19.635, 20.067], [-7.845, 17.646, 20.067], [-9.843, 17.649, 16.942], [-5.852, 5.689, 21.302], [-3.862, 7.68, 23.167], [-3.87, 7.687, 18.869], [-5.853, 7.68, 20.067], [-3.862, 5.687, 20.062], [-5.861, 5.687, 16.915], [-5.854, 9.676, 21.31], [-3.862, 11.665, 23.167], [-3.866, 11.665, 18.869], [-5.853, 11.665, 20.072], [-3.862, 9.673, 20.069], [-5.831, 9.668, 16.945], [-5.853, 13.663, 21.303], [-3.861, 15.649, 23.168], [-3.861, 15.653, 18.866], [-5.852, 15.654, 20.066], [-3.862, 13.661, 20.064], [-5.875, 13.66, 16.939], [-1.869, 1.712, 21.308], [0.123, 3.697, 23.168], [0.126, 3.686, 18.868], [-1.868, 3.695, 20.062], [0.124, 1.705, 20.068], [-1.878, 1.704, 16.916], [-1.867, 5.692, 21.296], [0.122, 7.681, 23.167], [0.129, 7.688, 18.872], [-1.868, 7.682, 20.067], [0.125, 5.688, 20.063], [-1.853, 5.689, 16.938], [-1.87, 9.673, 21.305], [0.122, 11.665, 23.167], [0.118, 11.663, 18.866], [-1.869, 11.665, 20.066], [0.124, 9.678, 20.068], [-1.876, 9.68, 16.957], [0.235, -0.149, 13.482], [2.225, 3.827, 13.464], [-2.271, 5.829, 13.439], [-6.749, 7.831, 13.484], [-11.215, 9.805, 13.455], [-0.252, 9.797, 13.461], [-4.736, 11.79, 13.47], [-9.233, 13.791, 13.446], [-7.537, 10.74, 13.37], [-5.535, 14.705, 13.363], [-10.03, 16.704, 13.366], [1.434, 6.744, 13.359], [-3.062, 8.743, 13.367], [-12.033, 12.705, 13.378], [-0.561, 2.757, 13.383], [-5.058, 4.728, 13.379], [0.991, 6.864, 10.216], [-1.001, 2.88, 10.216], [-5.484, 4.872, 10.216], [-5.982, 14.833, 10.216], [-10.464, 16.826, 10.216], [-3.492, 8.857, 10.216], [-7.974, 10.849, 10.216], [-12.456, 12.841, 10.216], [-10.902, 9.715, 10.272], [-8.91, 13.7, 10.272], [-13.393, 15.692, 10.272], [-1.937, 5.731, 10.272], [-6.42, 7.723, 10.272], [-15.385, 11.708, 10.272], [0.055, 9.715, 10.272], [-4.428, 11.708, 10.272], [-2.002, 5.76, 7.091], [-0.01, 9.744, 7.091], [-4.493, 11.737, 7.091], [-8.975, 13.729, 7.091], [-13.458, 15.721, 7.091], [-6.485, 7.752, 7.091], [-10.968, 9.744, 7.091], [-15.45, 11.737, 7.091], [-9.911, 16.58, 7.0], [-11.904, 12.595, 7.0], [-0.448, 2.634, 7.0], [-4.931, 4.626, 7.0], [-5.429, 14.588, 7.0], [1.544, 6.619, 7.0], [-2.938, 8.611, 7.0], [-7.421, 10.603, 7.0]]}, "structure_after_dft": {"cell_A": [[3.984, 7.969, 0.0], [-15.938, 11.953, 0.0], [0.0, 0.0, 30.169]], "symbols": ["Bi", "I", "Bi", "O", "O", "I", "Bi", "I", "Bi", "O", "O", "I", "Bi", "I", "Bi", "O", "O", "I", "Bi", "I", "Bi", "O", "O", "I", "Bi", "I", "Bi", "O", "O", "I", "Bi", "I", "Bi", "O", "O", "I", "Bi", "I", "Bi", "O", "O", "I", "Bi", "I", "Bi", "O", "O", "I", "Bi", "I", "Bi", "O", "O", "I", "Bi", "I", "Bi", "O", "O", "I", "Bi", "I", "Bi", "O", "O", "I", "Bi", "Bi", "Bi", "Bi", "Bi", "Bi", "Bi", "Bi", "Bi", "Bi", "Bi", "Bi", "Bi", "Bi", "Bi", "Bi", "Bi", "Bi", "Bi", "Bi", "Bi", "Bi", "Bi", "Bi", "Bi", "Bi", "Bi", "Bi", "Bi", "Bi", "Bi", "Bi", "Bi", "Bi", "Bi", "Bi", "Bi", "Bi", "Bi", "Bi", "Bi", "Bi", "Bi", "Bi", "Bi", "Bi", "Bi", "Bi"], "positions_A": [[-13.824, 13.656, 21.34], [-11.832, 15.65, 23.184], [-11.835, 15.649, 18.903], [-13.825, 15.647, 20.115], [-11.836, 13.655, 20.115], [-13.826, 13.655, 17.01], [-13.826, 17.643, 21.338], [-11.833, 19.634, 23.186], [-11.831, 19.636, 18.899], [-13.824, 19.637, 20.114], [-11.831, 17.644, 20.114], [-13.817, 17.643, 17.05], [-9.842, 9.674, 21.338], [-7.848, 11.666, 23.184], [-7.848, 11.663, 18.904], [-9.84, 11.663, 20.113], [-7.846, 9.671, 20.113], [-9.824, 9.671, 17.014], [-9.839, 13.657, 21.338], [-7.848, 15.649, 23.184], [-7.846, 15.65, 18.903], [-9.841, 15.651, 20.114], [-7.848, 13.659, 20.114], [-9.849, 13.656, 17.056], [-9.842, 17.641, 21.338], [-7.847, 19.634, 23.186], [-7.851, 19.635, 18.901], [-9.84, 19.635, 20.112], [-7.847, 17.643, 20.113], [-9.84, 17.647, 17.026], [-5.856, 5.687, 21.336], [-3.863, 7.68, 23.184], [-3.866, 7.685, 18.902], [-5.855, 7.681, 20.112], [-3.865, 5.687, 20.112], [-5.86, 5.691, 17.011], [-5.857, 9.672, 21.341], [-3.864, 11.666, 23.185], [-3.865, 11.661, 18.901], [-5.856, 11.664, 20.115], [-3.864, 9.673, 20.116], [-5.84, 9.672, 17.028], [-5.853, 13.659, 21.337], [-3.863, 15.65, 23.185], [-3.861, 15.652, 18.898], [-5.855, 15.652, 20.111], [-3.863, 13.659, 20.111], [-5.872, 13.658, 17.039], [-1.87, 1.706, 21.34], [0.121, 3.698, 23.185], [0.122, 3.693, 18.901], [-1.871, 3.694, 20.111], [0.121, 1.704, 20.112], [-1.883, 1.703, 17.011], [-1.872, 5.689, 21.335], [0.121, 7.68, 23.183], [0.125, 7.684, 18.904], [-1.871, 7.682, 20.115], [0.122, 5.687, 20.114], [-1.86, 5.685, 17.046], [-1.872, 9.672, 21.34], [0.12, 11.666, 23.185], [0.119, 11.662, 18.9], [-1.873, 11.666, 20.112], [0.121, 9.675, 20.115], [-1.879, 9.676, 17.04], [0.242, -0.174, 13.365], [2.237, 3.81, 13.336], [-2.261, 5.795, 13.308], [-6.732, 7.798, 13.353], [-11.228, 9.778, 13.329], [-0.258, 9.774, 13.332], [-4.733, 11.776, 13.347], [-9.219, 13.76, 13.309], [-7.526, 10.691, 13.292], [-5.529, 14.675, 13.275], [-10.037, 16.646, 13.271], [1.437, 6.708, 13.275], [-3.062, 8.683, 13.283], [-12.02, 12.665, 13.293], [-0.547, 2.72, 13.292], [-5.052, 4.688, 13.282], [0.991, 6.864, 10.159], [-1.001, 2.88, 10.159], [-5.484, 4.872, 10.159], [-5.982, 14.833, 10.159], [-10.464, 16.826, 10.159], [-3.492, 8.857, 10.159], [-7.974, 10.849, 10.159], [-12.456, 12.841, 10.159], [-10.902, 9.715, 10.178], [-8.91, 13.7, 10.178], [-13.393, 15.692, 10.178], [-1.937, 5.731, 10.178], [-6.42, 7.723, 10.178], [-15.385, 11.708, 10.178], [0.055, 9.715, 10.178], [-4.428, 11.708, 10.178], [-2.002, 5.76, 7.024], [-0.01, 9.744, 7.024], [-4.493, 11.737, 7.024], [-8.975, 13.729, 7.024], [-13.458, 15.721, 7.024], [-6.485, 7.752, 7.024], [-10.968, 9.744, 7.024], [-15.45, 11.737, 7.024], [-9.911, 16.58, 7.024], [-11.904, 12.595, 7.024], [-0.448, 2.634, 7.024], [-4.931, 4.626, 7.024], [-5.429, 14.588, 7.024], [1.544, 6.619, 7.024], [-2.938, 8.611, 7.024], [-7.421, 10.603, 7.024]]}}, {"contact_thickness": "8 planes", "contact_strains": [0.0348, -0.0251], "area_A2": 174.64, "weight": 0.5, "values": {"electron_barrier_eV": -0.458, "hole_barrier_eV": 2.401, "work_function_of_slab_underside_eV": 4.088, "vacuum_level_change_on_adding_sheet_eV": 0.302, "rigid_work_of_separation_J_per_m2": 0.281, "spacing_between_outer_planes_A": 3.502}, "largest_force_eV_per_A": 0.008, "structure_from_learned_potential": {"cell_A": [[3.984, 7.969, 0.0], [-15.938, 11.953, 0.0], [0.0, 0.0, 33.371]], "symbols": ["Bi", "I", "Bi", "O", "O", "I", "Bi", "I", "Bi", "O", "O", "I", "Bi", "I", "Bi", "O", "O", "I", "Bi", "I", "Bi", "O", "O", "I", "Bi", "I", "Bi", "O", "O", "I", "Bi", "I", "Bi", "O", "O", "I", "Bi", "I", "Bi", "O", "O", "I", "Bi", "I", "Bi", "O", "O", "I", "Bi", "I", "Bi", "O", "O", "I", "Bi", "I", "Bi", "O", "O", "I", "Bi", "I", "Bi", "O", "O", "I", "Bi", "Bi", "Bi", "Bi", "Bi", "Bi", "Bi", "Bi", "Bi", "Bi", "Bi", "Bi", "Bi", "Bi", "Bi", "Bi", "Bi", "Bi", "Bi", "Bi", "Bi", "Bi", "Bi", "Bi", "Bi", "Bi", "Bi", "Bi", "Bi", "Bi", "Bi", "Bi", "Bi", "Bi", "Bi", "Bi", "Bi", "Bi", "Bi", "Bi", "Bi", "Bi", "Bi", "Bi", "Bi", "Bi", "Bi", "Bi", "Bi", "Bi", "Bi", "Bi", "Bi", "Bi", "Bi", "Bi", "Bi", "Bi", "Bi", "Bi", "Bi", "Bi", "Bi", "Bi"], "positions_A": [[-21.163, 25.507, 24.502], [-19.172, 27.495, 26.371], [-19.172, 27.504, 22.066], [-21.162, 27.499, 23.268], [-19.171, 25.506, 23.266], [-21.156, 25.502, 20.148], [-21.164, 29.493, 24.508], [-19.172, 31.481, 26.37], [-19.171, 31.471, 22.067], [-21.162, 31.477, 23.266], [-19.17, 29.488, 23.268], [-21.153, 29.48, 20.116], [-17.175, 21.522, 24.505], [-15.187, 23.511, 26.369], [-15.186, 23.514, 22.069], [-17.178, 23.511, 23.268], [-15.186, 21.52, 23.267], [-17.196, 21.527, 20.145], [-17.182, 25.505, 24.504], [-15.186, 27.494, 26.37], [-15.192, 27.497, 22.07], [-17.177, 27.499, 23.27], [-15.185, 25.505, 23.268], [-17.162, 25.523, 20.159], [-17.175, 29.49, 24.509], [-15.187, 31.48, 26.37], [-15.192, 31.479, 22.069], [-17.178, 31.478, 23.269], [-15.188, 29.49, 23.269], [-17.183, 29.493, 20.119], [-13.194, 17.538, 24.506], [-11.202, 19.526, 26.37], [-11.206, 19.53, 22.066], [-13.193, 19.526, 23.269], [-11.202, 17.536, 23.265], [-13.168, 17.536, 20.123], [-13.193, 21.523, 24.505], [-11.202, 23.51, 26.37], [-11.202, 23.511, 22.066], [-13.193, 23.51, 23.268], [-11.204, 21.52, 23.266], [-13.22, 21.504, 20.133], [-13.194, 25.508, 24.504], [-11.202, 27.494, 26.37], [-11.201, 27.494, 22.069], [-13.192, 27.496, 23.269], [-11.197, 25.502, 23.268], [-13.166, 25.501, 20.151], [-9.205, 13.554, 24.5], [-7.219, 15.541, 26.369], [-7.213, 15.548, 22.068], [-9.209, 15.545, 23.266], [-7.215, 13.551, 23.264], [-9.216, 13.546, 20.168], [-9.212, 17.536, 24.504], [-7.218, 19.527, 26.368], [-7.221, 19.526, 22.067], [-9.21, 19.527, 23.267], [-7.216, 17.536, 23.267], [-9.194, 17.549, 20.136], [-9.208, 21.52, 24.505], [-7.217, 23.509, 26.368], [-7.224, 23.513, 22.068], [-9.209, 23.512, 23.268], [-7.22, 21.52, 23.266], [-9.235, 21.527, 20.137], [0.211, -0.135, 16.611], [2.208, 3.843, 16.605], [-2.296, 5.832, 16.602], [-6.772, 7.829, 16.618], [-11.261, 9.804, 16.602], [-0.28, 9.808, 16.595], [-4.775, 11.812, 16.602], [-9.251, 13.802, 16.59], [-7.619, 10.753, 16.633], [-5.63, 14.734, 16.619], [-10.128, 16.729, 16.624], [1.356, 6.764, 16.628], [-3.131, 8.765, 16.625], [-12.1, 12.733, 16.627], [-0.641, 2.79, 16.625], [-5.145, 4.763, 16.617], [0.991, 6.864, 13.597], [-1.001, 2.88, 13.597], [-5.484, 4.872, 13.597], [-5.982, 14.833, 13.597], [-10.464, 16.826, 13.597], [-3.492, 8.857, 13.597], [-7.974, 10.849, 13.597], [-12.456, 12.841, 13.597], [-10.902, 9.715, 13.572], [-8.91, 13.7, 13.572], [-13.393, 15.692, 13.572], [-1.937, 5.731, 13.572], [-6.42, 7.723, 13.572], [-15.385, 11.708, 13.572], [0.055, 9.715, 13.572], [-4.428, 11.708, 13.572], [-2.002, 5.76, 10.042], [-0.01, 9.744, 10.042], [-4.493, 11.737, 10.042], [-8.975, 13.729, 10.042], [-13.458, 15.721, 10.042], [-6.485, 7.752, 10.042], [-10.968, 9.744, 10.042], [-15.45, 11.737, 10.042], [-9.911, 16.58, 10.037], [-11.904, 12.595, 10.037], [-0.448, 2.634, 10.037], [-4.931, 4.626, 10.037], [-5.429, 14.588, 10.037], [1.544, 6.619, 10.037], [-2.938, 8.611, 10.037], [-7.421, 10.603, 10.037], [-4.996, 4.655, 7.02], [-3.004, 8.64, 7.02], [-7.486, 10.632, 7.02], [-11.969, 12.624, 7.02], [-0.513, 2.663, 7.02], [-5.494, 14.616, 7.02], [-9.976, 16.609, 7.02], [1.479, 6.648, 7.02], [-12.905, 15.475, 7.0], [-14.897, 11.491, 7.0], [0.543, 9.499, 7.0], [-3.94, 11.491, 7.0], [-8.422, 13.483, 7.0], [-1.449, 5.514, 7.0], [-5.932, 7.506, 7.0], [-10.414, 9.499, 7.0]]}, "structure_after_dft": {"cell_A": [[3.984, 7.969, 0.0], [-15.938, 11.953, 0.0], [0.0, 0.0, 33.371]], "symbols": ["Bi", "I", "Bi", "O", "O", "I", "Bi", "I", "Bi", "O", "O", "I", "Bi", "I", "Bi", "O", "O", "I", "Bi", "I", "Bi", "O", "O", "I", "Bi", "I", "Bi", "O", "O", "I", "Bi", "I", "Bi", "O", "O", "I", "Bi", "I", "Bi", "O", "O", "I", "Bi", "I", "Bi", "O", "O", "I", "Bi", "I", "Bi", "O", "O", "I", "Bi", "I", "Bi", "O", "O", "I", "Bi", "I", "Bi", "O", "O", "I", "Bi", "Bi", "Bi", "Bi", "Bi", "Bi", "Bi", "Bi", "Bi", "Bi", "Bi", "Bi", "Bi", "Bi", "Bi", "Bi", "Bi", "Bi", "Bi", "Bi", "Bi", "Bi", "Bi", "Bi", "Bi", "Bi", "Bi", "Bi", "Bi", "Bi", "Bi", "Bi", "Bi", "Bi", "Bi", "Bi", "Bi", "Bi", "Bi", "Bi", "Bi", "Bi", "Bi", "Bi", "Bi", "Bi", "Bi", "Bi", "Bi", "Bi", "Bi", "Bi", "Bi", "Bi", "Bi", "Bi", "Bi", "Bi", "Bi", "Bi", "Bi", "Bi", "Bi", "Bi"], "positions_A": [[-21.168, 25.501, 24.537], [-19.175, 27.491, 26.38], [-19.172, 27.497, 22.106], [-21.17, 27.493, 23.315], [-19.174, 25.5, 23.316], [-21.15, 25.472, 20.256], [-21.166, 29.488, 24.54], [-19.175, 31.478, 26.384], [-19.173, 31.472, 22.1], [-21.167, 31.475, 23.308], [-19.175, 29.487, 23.313], [-21.181, 29.463, 20.204], [-17.179, 21.514, 24.539], [-15.189, 23.508, 26.38], [-15.188, 23.506, 22.104], [-17.176, 23.508, 23.315], [-15.191, 21.512, 23.308], [-17.174, 21.53, 20.217], [-17.181, 25.499, 24.537], [-15.188, 27.492, 26.383], [-15.19, 27.495, 22.103], [-17.18, 27.5, 23.312], [-15.185, 25.506, 23.309], [-17.183, 25.533, 20.274], [-17.18, 29.484, 24.543], [-15.187, 31.478, 26.38], [-15.194, 31.475, 22.109], [-17.184, 31.471, 23.311], [-15.189, 29.484, 23.315], [-17.189, 29.487, 20.202], [-13.201, 17.53, 24.539], [-11.204, 19.524, 26.378], [-11.208, 19.524, 22.107], [-13.201, 19.519, 23.313], [-11.204, 17.529, 23.314], [-13.168, 17.518, 20.217], [-13.196, 21.518, 24.538], [-11.206, 23.506, 26.381], [-11.203, 23.507, 22.1], [-13.202, 23.508, 23.311], [-11.208, 21.518, 23.313], [-13.218, 21.484, 20.244], [-13.198, 25.502, 24.536], [-11.204, 27.492, 26.383], [-11.204, 27.492, 22.1], [-13.195, 27.492, 23.309], [-11.205, 25.497, 23.309], [-13.195, 25.491, 20.185], [-9.21, 13.548, 24.533], [-7.221, 15.539, 26.38], [-7.216, 15.542, 22.103], [-9.208, 15.539, 23.31], [-7.221, 13.541, 23.307], [-9.21, 13.548, 20.198], [-9.213, 17.53, 24.538], [-7.221, 19.525, 26.38], [-7.22, 19.521, 22.102], [-9.209, 19.527, 23.313], [-7.217, 17.534, 23.308], [-9.192, 17.559, 20.252], [-9.209, 21.515, 24.537], [-7.219, 23.509, 26.381], [-7.223, 23.51, 22.103], [-9.213, 23.51, 23.307], [-7.22, 21.52, 23.31], [-9.244, 21.536, 20.238], [0.179, -0.116, 16.379], [2.188, 3.865, 16.37], [-2.313, 5.845, 16.361], [-6.786, 7.851, 16.38], [-11.284, 9.82, 16.364], [-0.314, 9.817, 16.356], [-4.793, 11.837, 16.369], [-9.275, 13.81, 16.352], [-7.604, 10.764, 16.742], [-5.626, 14.753, 16.718], [-10.127, 16.715, 16.715], [1.345, 6.774, 16.736], [-3.138, 8.755, 16.732], [-12.089, 12.733, 16.722], [-0.629, 2.805, 16.723], [-5.131, 4.756, 16.705], [0.991, 6.864, 13.697], [-1.001, 2.88, 13.697], [-5.484, 4.872, 13.697], [-5.982, 14.833, 13.697], [-10.464, 16.826, 13.697], [-3.492, 8.857, 13.697], [-7.974, 10.849, 13.697], [-12.456, 12.841, 13.697], [-10.902, 9.715, 13.336], [-8.91, 13.7, 13.336], [-13.393, 15.692, 13.336], [-1.937, 5.731, 13.336], [-6.42, 7.723, 13.336], [-15.385, 11.708, 13.336], [0.055, 9.715, 13.336], [-4.428, 11.708, 13.336], [-2.002, 5.76, 9.826], [-0.01, 9.744, 9.826], [-4.493, 11.737, 9.826], [-8.975, 13.729, 9.826], [-13.458, 15.721, 9.826], [-6.485, 7.752, 9.826], [-10.968, 9.744, 9.826], [-15.45, 11.737, 9.826], [-9.911, 16.58, 10.197], [-11.904, 12.595, 10.197], [-0.448, 2.634, 10.197], [-4.931, 4.626, 10.197], [-5.429, 14.588, 10.197], [1.544, 6.619, 10.197], [-2.938, 8.611, 10.197], [-7.421, 10.603, 10.197], [-4.996, 4.655, 7.181], [-3.004, 8.64, 7.181], [-7.486, 10.632, 7.181], [-11.969, 12.624, 7.181], [-0.513, 2.663, 7.181], [-5.494, 14.616, 7.181], [-9.976, 16.609, 7.181], [1.479, 6.648, 7.181], [-12.905, 15.475, 6.79], [-14.897, 11.491, 6.79], [0.543, 9.499, 6.79], [-3.94, 11.491, 6.79], [-8.422, 13.483, 6.79], [-1.449, 5.514, 6.79], [-5.932, 7.506, 6.79], [-10.414, 9.499, 6.79]]}}], "notes_on_the_results": {"notes": ["in the first cell, the slab no longer has its crystal's structure, since two of its planes that were built 0.21 Å apart are now nearly level (0.02 Å apart)", "in the second cell, the slab no longer has its crystal's structure, since two of its planes that were built 0.21 Å apart have changed places, and lie 0.37 Å apart", "in the slab's own method the sheet's conduction edge lies at −0.27 eV from the Fermi level, so with 0.1 eV of smearing electrons enter that band and hold the Fermi level there; the electron barrier uses HSE06's edge with its spin–orbit shift, which lies at −0.16 eV from that one", "a negative electron barrier means that there is none, and its size is overstated, by up to 0.16 eV, since in the slab's own method, which has no spin–orbit coupling, that band begins to fill so much later"]}, "run_times": ["starting structure from the learned potential PET-MAD, 2 runs (114 to 130 atoms): 28 to 32 s each on 16 vCPUs (AMD EPYC, Intel Xeon).", "r²SCAN+rVV10 relaxation in our DFT code, 2 runs (114 to 130 atoms): 1,343 to 2,689 s each on 60 vCPUs (Intel Xeon).", "r²SCAN+rVV10 single point in our DFT code, 2 runs (114 to 130 atoms): 220 to 293 s each on 60 vCPUs (AMD EPYC, Intel Xeon).", "r²SCAN+rVV10 single points on the whole and its two parts in our DFT code, 2 runs (114 to 130 atoms): 455 to 1,547 s each on 60 vCPUs (Intel Xeon).", "HSE06 run on the free sheet of BiOI for its spin–orbit shifts, without the coupling, started from r²SCAN, in our DFT code (6 atoms): 30 s on 16 vCPUs (Intel Xeon).", "HSE06 run on the free sheet of BiOI for its spin–orbit shifts, with the coupling, started from r²SCAN, in our DFT code (6 atoms): 369 s on 16 vCPUs (Intel Xeon)."]}